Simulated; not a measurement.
{"formula": "Mg6Rh2Ir", "space_group": "P-3m1", "property": "orbital make-up of the electronic states", "method": {"name": "r²SCAN, with Löwdin's projections of the states", "program": "our DFT code", "known_error": "In our tests on 61 crystals, our DFT code and VASP agreed within 0.05 eV on a centre and 1 point on a share nine times in ten, but another choice of orbitals often changes a share by 10 to 60% of itself, and typically moves a centre by 0.1 eV, or by 0.3 for an early metal's d and 0.7 for a metal's p."}, "notes": ["Our DFT code projects the states on free atoms' orbitals, made orthogonal by Löwdin's method, and our own script averages over energy, so counts and shares are approximate.", "A shell's centre is the mean energy of the middle 80% of its filled states, over all its element's atoms, and its marks are the means around their 10% and 90% points. Its count includes its share of the bonds, so a formally empty shell has one too.", "Energies are from the Fermi level, and states are counted down to −12 eV. A shell may have gaps between its marks, so its centre is a mean and needn't be a level. Weight in a distant band can pull a mark far out, and the centre too.", "Densities of states are of both spins, and are converged to about 5%, except beside narrow peaks and in dips. Those at the Fermi level are averaged over about 0.1 eV, so beside a steep edge they take in its tail.", "These states are calculated without spin–orbit coupling, which would split Ir 5d."], "caution": "Some of these results are doubtful; see the notes after them.", "values": {"filled_shells": {"Rh 4d": {"electrons_per_atom": 8.9, "centre_eV": -1.92, "lower_mark_eV": -3.2, "upper_mark_eV": -0.9}, "Ir 5d": {"electrons_per_atom": 8.8, "centre_eV": -1.98, "lower_mark_eV": -3.4, "upper_mark_eV": -0.9}}, "states_at_the_fermi_level_per_eV_per_atom": 0.32, "mean_states_per_eV_per_atom_in_ranges_from_the_fermi_level": {"−1.5 to 0 eV": 0.9, "−0.3 to 0 eV": 0.32, "0 to 0.3 eV": 0.28, "0 to 1.5 eV": 0.29}, "shares_at_the_fermi_level_percent": {"Rh 4d": 26, "Ir 5d": 10, "the rest": 64}, "states_at_the_fermi_level_per_eV_per_atom_of_its_element": {"Rh 4d": 0.37, "Ir 5d": 0.29}}, "structure": {"cell": {"a": 4.492, "c": 8.504}, "sites": [["Mg", "2c", 0, 0, 0.2982], ["Mg", "2d", "1/3", "2/3", 0.0898], ["Mg", "2d", "1/3", "2/3", 0.4354], ["Rh", "2d", "1/3", "2/3", 0.76], ["Ir", "1a", 0, 0, 0]], "relaxed_in": "r²SCAN", "starting_structure": "a calculated one from the Alexandria database"}, "ground_state": {"method": "r²SCAN", "program": "our DFT code", "energy_above_hull_meV_per_atom": 63, "magnetic_order": "none"}, "notes_on_the_results": {"notes": ["Within 1.5 eV of the Fermi level the density of states, per eV and atom and averaged over about 0.1 eV, is highest (1.82) at −1.15 eV. It stays above half of that from −2.03 to −0.83 eV, which reaches beyond those 1.5 eV. Within 1.5 eV of the Fermi level it is lowest (0.22) at +0.45 eV.", "The rest of the states lies in shells that aren't named, such as most elements' outer s, or in no orbital, as between the atoms. At the Fermi level it is so large that the named shells are a poor description. Most metals' empty p shells aren't projected on, so their neighbours' counts and shares take in part of that weight."]}, "run_times": {"this_property": ["Our DFT code, r²SCAN single point with density of states (9 atoms, 324 k-points, 2,312-point k-mesh for the density of states): 13 s on 16 vCPUs (AMD EPYC)."]}}